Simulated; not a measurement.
{"material": "amorphous SiO₂/largely crystalline HfO₂ with an oxide layer of 50% Ba and 50% Te", "family": "dipole layers between amorphous silica and largely crystalline hafnia", "design": {"dopant": "Te", "codopant": "Ba", "share": 50}, "added_cations_1e14_per_cm2": {"Ba": 3.63, "Te": 3.63}, "method": "Learned potentials made this structure. NEP89 quenched the two films, and PET-MAD relaxed them, and then, with every mass set to 25 u, melted the middle of the stack at 5000 K, held it at 3200 K for 4.5 ps, cooled it to 1400 K in 9 ps and then to 100 K, and relaxed it. r²SCAN at 500 eV (PAW, Γ point, dipole correction) then relaxed it for up to 12 steps, towards 0.12 eV/Å. Atoms tagged 0 stayed where the potentials put them, and those tagged 2 moved as one body. The undoped stacks' and crystalline oxides' values were calculated beforehand in the DFT code, with the same PAW files. A threshold shift is the vacuum step of a blank, which is the same stack with a layer of HfO₂, less this stack's.", "check_against_measurements": "This method missed its check: for six elements, differences between mean shifts were 0.32 V off, where 0.25 was allowed and predicting no change gives 0.44. That supports a large change's direction, and not its size. The other quantities are unchecked. No measured shift was compared for Ba. No measured shift was compared for Te.", "limits": "There is no silicon channel, gate metal or fixed charge, and the layer was put at the interface by hand. The potentials have no explicit long-range electrostatics. PET-MAD's energies favour large dipoles more than r²SCAN's do, so it probably exaggerates differences between layers. The slab's free faces can set its gap. The melt's height is fixed by an assumed volume for each oxide, which the added thickness mostly repeats.", "note": "This is one small glass. Its step scatters from glass to glass by 0.6 to 1.2 V, depending on the layer, so only the mean of many is a prediction. A state's shares are as the DFT code divides it among the atoms, and another division would give other shares.", "zero_of_the_shifts": "The blank only adds HfO₂ to HfO₂, which should shift nothing, yet its vacuum step lies 0.26 ± 0.05 V from that of the stack with no layer, for an unknown cause. So the zero of these shifts is unsure by about that much, and those from the blank were mostly more negative than the measured ones.", "threshold_shift_of_all_cells_V": {"mean": -1.042, "standard_error": 0.08, "cells": 127, "mean_from_the_stack_with_no_layer": -0.766}, "r2SCAN": {"vacuum_step_hafnia_less_silica_eV": 0.002, "slab_gap_eV": 2.898, "highest_filled_state_shares": {"Si": 0.01, "O": 0.72, "Hf": 0.02, "Ba": 0.01, "Te": 0.24}, "lowest_empty_state_shares": {"Si": 0.01, "O": 0.45, "Hf": 0.03, "Ba": 0.02, "Te": 0.5}, "threshold_shift_V": -2.143, "largest_force_left_eV_per_angstrom": 0.084, "dopants": {"Ba": {"effective_coordination_number": 5.57, "oxygen_bond_angstrom": 2.702, "share_of_its_oxygens_on_Si": 0.62, "share_of_its_oxygens_on_Hf": 0.29}, "Te": {"effective_coordination_number": 3.15, "oxygen_bond_angstrom": 1.926, "share_of_its_oxygens_on_Si": 0.18, "share_of_its_oxygens_on_Hf": 0.55}}, "Si_O_Si_bridges": 44, "oxygens_on_one_Si": 8, "O_O_bonds": 0}, "structure_from_the_learned_potentials": {"cell_angstrom": [10.5, 10.5, 30.0], "elements": "Si Si O O O Si O Si Si O O Si O O Si O O O O O O Si O O Si Si Si Si O O O Si O O O O Si O Si O O O O O Si O O O Si O O Si O Si O O Si O O O Si O Si O O O O O Si O Si O Hf O Hf O O O O O O O O O Hf Hf Hf Hf O O O O O O O Hf Hf Hf O O O O O Hf Hf O O O O Hf O Hf O O O Hf O Hf Hf O Hf O O Hf O O O O Hf Hf Hf O Hf O O O O O Hf O Hf O O O O Ba O O Ba O O Te Ba O O Te O O Ba O Te O Te O", "tags": "11010011101110000100101101000010011000100000001101111100010111110011101111111111112121212122211211222122222122221212212212121221212111212111122211111111111111111111", "positions_angstrom": [[8.473, 5.498, 14.857], [5.724, 7.533, 9.554], [6.332, 1.3, 5.252], [6.055, 8.517, 17.083], [5.314, 8.679, 8.46], [4.929, 1.329, 6.106], [5.266, 2.267, 11.198], [8.356, 3.935, 10.581], [4.128, 9.704, 13.474], [9.841, 3.925, 6.98], [7.076, 4.242, 11.52], [9.217, 1.172, 11.596], [1.13, 3.596, 11.509], [1.359, 10.039, 5.499], [8.41, 9.022, 7.447], [3.289, 8.158, 5.68], [5.456, 6.79, 6.476], [8.412, 3.863, 14.633], [3.045, 9.826, 7.692], [9.927, 9.384, 7.018], [4.463, 6.589, 10.091], [8.284, 3.799, 7.441], [2.699, 1.848, 10.431], [0.279, 1.087, 11.035], [10.483, 0.13, 6.144], [9.727, 7.12, 12.639], [7.74, 1.018, 6.027], [6.879, 6.454, 7.17], [4.402, 2.863, 6.186], [0.426, 1.409, 7.014], [2.376, 9.096, 17.252], [3.821, 6.833, 6.459], [3.861, 0.31, 5.416], [6.853, 2.239, 13.334], [1.071, 0.737, 15.967], [8.003, 7.577, 6.842], [0.567, 2.962, 7.406], [3.082, 6.84, 7.937], [1.176, 2.362, 10.439], [7.867, 2.301, 7.013], [8.279, 9.181, 9.039], [9.19, 0.723, 5.273], [6.716, 6.516, 8.79], [3.444, 5.372, 5.832], [4.472, 10.071, 8.465], [1.948, 3.514, 6.831], [3.777, 0.56, 12.543], [4.395, 10.499, 10.019], [2.856, 9.693, 6.062], [7.733, 7.804, 19.127], [8.574, 2.344, 10.77], [3.331, 5.793, 9.144], [6.562, 8.238, 10.777], [8.222, 2.296, 14.229], [8.104, 3.951, 9.033], [0.556, 2.949, 9.024], [3.469, 4.04, 6.782], [0.61, 6.288, 12.203], [7.447, 10.14, 6.809], [10.02, 8.324, 13.636], [5.984, 3.242, 12.334], [2.564, 4.005, 17.171], [0.729, 5.12, 11.076], [9.644, 4.922, 10.711], [3.98, 4.497, 8.287], [5.157, 0.792, 7.64], [1.961, 5.529, 10.011], [8.438, 10.25, 11.429], [4.065, 1.198, 11.074], [7.414, 4.981, 6.745], [8.11, 8.851, 10.619], [9.099, 7.736, 11.229], [7.663, 6.44, 20.61], [0.595, 5.174, 18.967], [7.653, 1.208, 20.585], [9.458, 9.546, 17.067], [9.453, 0.083, 20.804], [4.186, 5.048, 19.09], [9.431, 5.337, 20.92], [2.435, 7.834, 21.054], [5.576, 3.782, 17.131], [9.44, 2.634, 21.081], [2.428, 9.56, 24.739], [5.946, 7.86, 21.032], [2.426, 2.875, 23.213], [2.437, 3.884, 19.31], [5.926, 8.124, 23.219], [9.357, 9.106, 19.377], [4.177, 6.721, 22.733], [7.752, 2.578, 19.105], [9.428, 9.556, 24.744], [7.676, 9.243, 22.926], [2.426, 1.499, 24.686], [9.442, 7.867, 21.058], [9.356, 1.616, 13.153], [4.179, 0.21, 24.311], [2.558, 9.023, 19.321], [9.401, 3.934, 19.486], [2.427, 6.75, 24.689], [0.677, 9.243, 22.923], [0.68, 6.722, 22.732], [7.658, 10.308, 19.035], [0.676, 3.993, 22.921], [5.927, 2.876, 23.214], [7.678, 0.209, 24.312], [2.424, 4.308, 24.74], [7.675, 6.723, 22.733], [2.384, 2.603, 21.043], [4.176, 1.472, 22.729], [7.677, 5.459, 24.312], [0.679, 1.471, 22.728], [9.427, 2.875, 23.213], [5.946, 5.302, 20.818], [5.928, 4.304, 24.742], [5.921, 0.072, 20.825], [4.176, 5.459, 24.314], [7.678, 1.471, 22.729], [5.972, 9.097, 19.342], [0.678, 5.459, 24.311], [9.427, 6.746, 24.686], [0.664, 1.297, 20.59], [4.177, 3.994, 22.925], [4.25, 10.264, 18.999], [9.427, 8.125, 23.217], [2.346, 0.077, 20.639], [4.18, 9.246, 22.922], [9.427, 1.495, 24.682], [8.395, 1.276, 15.46], [2.428, 8.126, 23.216], [4.172, 1.189, 20.575], [0.678, 0.21, 24.309], [4.193, 7.749, 19.117], [4.182, 6.399, 20.63], [4.112, 2.538, 19.122], [5.926, 9.553, 24.747], [4.31, 6.542, 15.903], [9.428, 4.306, 24.74], [0.68, 7.939, 19.108], [5.917, 3.836, 19.291], [0.614, 2.672, 19.083], [0.673, 6.503, 20.6], [5.928, 1.494, 24.681], [7.678, 3.994, 22.923], [5.924, 6.745, 24.688], [4.956, 4.158, 13.087], [7.736, 9.222, 15.04], [2.381, 5.321, 20.799], [7.0, 6.25, 15.299], [4.976, 6.642, 13.105], [5.921, 2.6, 21.005], [8.618, 6.129, 13.324], [4.061, 3.794, 15.977], [1.109, 10.163, 13.369], [7.702, 5.049, 19.03], [3.175, 8.555, 12.898], [2.986, 0.353, 16.613], [3.845, 1.96, 15.555], [3.305, 10.019, 14.934], [1.287, 6.622, 16.702], [0.476, 0.096, 18.783], [10.016, 0.833, 17.173], [5.636, 9.3, 13.682], [5.845, 6.631, 16.941], [9.613, 5.923, 15.848]]}, "structure_after_r2SCAN": {"cell_angstrom": [10.5, 10.5, 30.0], "elements": "Si Si O O O Si O Si Si O O Si O O Si O O O O O O Si O O Si Si Si Si O O O Si O O O O Si O Si O O O O O Si O O O Si O O Si O Si O O Si O O O Si O Si O O O O O Si O Si O Hf O Hf O O O O O O O O O Hf Hf Hf Hf O O O O O O O Hf Hf Hf O O O O O Hf Hf O O O O Hf O Hf O O O Hf O Hf Hf O Hf O O Hf O O O O Hf Hf Hf O Hf O O O O O Hf O Hf O O O O Ba O O Ba O O Te Ba O O Te O O Ba O Te O Te O", "tags": "11010011101110000100101101000010011000100000001101111100010111110011101111111111112121212122211211222122222122221212212212121221212111212111122211111111111111111111", "positions_angstrom": [[8.602, 5.437, 14.768], [5.736, 7.541, 9.556], [6.332, 1.3, 5.252], [6.212, 8.424, 16.924], [5.314, 8.679, 8.46], [4.929, 1.329, 6.106], [5.363, 2.263, 11.114], [8.423, 3.904, 10.567], [4.318, 9.68, 13.311], [9.841, 3.925, 6.98], [7.158, 4.22, 11.512], [9.316, 1.147, 11.565], [1.186, 3.586, 11.504], [1.359, 10.039, 5.499], [8.41, 9.022, 7.447], [3.289, 8.158, 5.68], [5.456, 6.79, 6.476], [8.514, 3.814, 14.519], [3.045, 9.826, 7.692], [9.927, 9.384, 7.018], [4.484, 6.586, 10.08], [8.284, 3.799, 7.441], [2.777, 1.905, 10.374], [0.377, 1.065, 10.991], [10.483, 0.13, 6.144], [9.781, 7.106, 12.579], [7.74, 1.018, 6.027], [6.879, 6.454, 7.17], [4.402, 2.863, 6.186], [0.426, 1.409, 7.014], [2.573, 9.002, 17.063], [3.821, 6.833, 6.459], [3.861, 0.31, 5.416], [6.959, 2.173, 13.244], [1.319, 0.655, 15.806], [8.003, 7.577, 6.842], [0.567, 2.962, 7.406], [3.082, 6.84, 7.937], [1.235, 2.366, 10.417], [7.867, 2.301, 7.013], [8.279, 9.181, 9.039], [9.19, 0.723, 5.273], [6.716, 6.516, 8.79], [3.444, 5.372, 5.832], [4.472, 10.071, 8.465], [1.948, 3.514, 6.831], [3.872, 0.584, 12.485], [4.404, 10.498, 10.004], [2.856, 9.693, 6.062], [7.961, 7.667, 18.9], [8.668, 2.316, 10.733], [3.353, 5.796, 9.141], [6.593, 8.235, 10.768], [8.314, 2.241, 14.167], [8.104, 3.951, 9.033], [0.556, 2.949, 9.024], [3.469, 4.04, 6.782], [0.669, 6.28, 12.159], [7.447, 10.14, 6.809], [10.087, 8.32, 13.549], [6.078, 3.191, 12.291], [2.746, 3.851, 16.975], [0.778, 5.101, 11.054], [9.706, 4.897, 10.666], [3.98, 4.497, 8.287], [5.157, 0.792, 7.64], [1.983, 5.511, 9.976], [8.527, 10.231, 11.4], [4.131, 1.233, 11.026], [7.414, 4.981, 6.745], [8.144, 8.84, 10.615], [9.133, 7.7, 11.167], [7.885, 6.292, 20.384], [0.821, 5.044, 18.751], [7.884, 1.072, 20.365], [9.708, 9.455, 16.858], [9.681, -0.07, 20.589], [4.4, 4.904, 18.874], [9.651, 5.188, 20.698], [2.661, 7.687, 20.833], [5.767, 3.658, 16.901], [9.66, 2.488, 20.851], [2.646, 9.405, 24.516], [6.162, 7.709, 20.804], [2.644, 2.721, 22.99], [2.662, 3.738, 19.106], [6.144, 7.97, 22.996], [9.58, 8.958, 19.167], [4.394, 6.566, 22.51], [7.982, 2.437, 18.88], [9.646, 9.401, 24.521], [7.894, 9.088, 22.703], [2.644, 1.344, 24.463], [9.66, 7.715, 20.83], [9.48, 1.592, 13.11], [4.396, 0.055, 24.088], [2.786, 8.886, 19.134], [9.622, 3.802, 19.26], [2.645, 6.595, 24.466], [0.895, 9.088, 22.7], [0.898, 6.567, 22.509], [7.888, 10.176, 18.819], [0.894, 3.838, 22.698], [6.145, 2.721, 22.991], [7.896, 0.054, 24.089], [2.642, 4.153, 24.517], [7.893, 6.568, 22.51], [2.607, 2.458, 20.821], [4.394, 1.317, 22.507], [7.895, 5.304, 24.089], [0.897, 1.316, 22.505], [9.645, 2.72, 22.99], [6.17, 5.153, 20.581], [6.146, 4.149, 24.52], [6.156, -0.065, 20.621], [4.394, 5.305, 24.091], [7.896, 1.316, 22.506], [6.202, 8.978, 19.15], [0.896, 5.304, 24.088], [9.645, 6.591, 24.463], [0.885, 1.164, 20.389], [4.395, 3.839, 22.702], [4.474, 10.119, 18.817], [9.645, 7.97, 22.994], [2.559, -0.064, 20.433], [4.398, 9.091, 22.699], [9.645, 1.34, 24.459], [8.459, 1.226, 15.389], [2.646, 7.971, 22.993], [4.398, 1.053, 20.364], [0.896, 0.055, 24.086], [4.405, 7.593, 18.884], [4.404, 6.248, 20.414], [4.332, 2.389, 18.898], [6.144, 9.399, 24.525], [4.47, 6.506, 15.715], [9.646, 4.151, 24.518], [0.909, 7.811, 18.898], [6.143, 3.691, 19.063], [0.837, 2.529, 18.861], [0.894, 6.356, 20.385], [6.146, 1.339, 24.458], [7.896, 3.839, 22.7], [6.142, 6.59, 24.466], [5.047, 4.096, 13.054], [7.864, 9.198, 14.991], [2.599, 5.178, 20.584], [7.156, 6.178, 15.241], [5.219, 6.604, 13.055], [6.141, 2.455, 20.772], [8.686, 6.096, 13.235], [4.237, 3.666, 15.785], [1.29, 10.048, 13.24], [7.925, 4.915, 18.797], [3.406, 8.524, 12.68], [3.203, 0.234, 16.446], [4.032, 1.851, 15.349], [3.509, 9.894, 14.782], [1.512, 6.482, 16.55], [0.701, -0.022, 18.58], [10.269, 0.728, 17.019], [5.841, 9.328, 13.488], [5.946, 6.553, 16.821], [9.813, 5.836, 15.677]]}, "run_times": ["melt and quench of 2 cells with the learned potential PET-MAD, 64 runs (164 atoms): 2,436 to 5,922 s each on 4 vCPUs (AMD EPYC, Intel Xeon).", "r²SCAN relaxation, 127 runs (164 atoms): 134 to 1,048 s each on 16 vCPUs (AMD EPYC, Intel Xeon).", "HSE06 single point, 4 runs (164 atoms): 400 to 877 s each on 16 vCPUs (AMD EPYC, Intel Xeon)."]}